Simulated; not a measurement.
{"formula": "Ag3CoF6", "space_group": "Immm", "property": "relaxed structure and formation energy", "method": {"name": "r²SCAN+U (U = 2.3 eV on Co)", "program": "dft", "known_error": "On oxides and halides with a U in our tests, it missed measured formation enthalpies by 0.03 eV per atom and volumes by 1% on average. Its competing phases and elements may have used any of our builds. Put on one zero, their energies agreed within 0.13 meV per atom in nine of ten, but about one magnetic run in fifty ended in another state."}, "notes": ["A learned potential took the relaxation's first steps, and DFT finished it. No distortion of lower symmetry was looked for, except any that an order of spins or orbitals brings, so the crystal may be unstable against one.", "The hull is built from a list of measured and predicted phases of these elements, in the same method. Most of those were relaxed by a learned potential and then loosely by DFT, which in a few left the potential's cell as it was.", "The energies of the metals with a U, and of O₂, F₂ and Cl₂, each have a shift that is fitted to measured formation enthalpies.", "In our tests on fluorides of Cr and Co, the method favoured the metal's higher valence by about 0.2 eV per metal atom, which bears on the energy above the hull.", "A label such as Ag1 counts that element's sites, in the structure's order.", "The formation energy is relative to fcc Ag, Co's fitted energy and F₂'s fitted energy.", "r²SCAN+U puts Cu's and Ag's filled d levels too high, so such a compound's gap is typically 1 to 2 eV too narrow, and can close."], "values": {"formation_energy_eV_per_atom": -1.502, "energy_above_hull_meV_per_atom": 92, "band_gap_eV": 1.26, "gap_is_direct": false, "least_direct_gap_eV": 1.8, "density_g_per_cm3": 5.89, "volume_Å3_per_atom": 13.99, "magnetic_order": "none", "dimensions_of_bonding": 3, "is_polar": false, "nearest_neighbours_Å": {"Co–F": 1.84, "Ag–F": 2.3}, "neighbours": {"Ag1": "6 F (2 at 2.30 and 4 at 2.31 Å) [AgF₆ octahedron, angles 74 to 106°]", "Ag2": "6 F (4 at 2.63 and 2 at 2.71 Å) [6 more F at 3.16 to 3.24 Å]", "Co": "6 F at 1.84 Å [CoF₆ octahedron]", "F1": "1 Co at 1.84 Å and 3 Ag (1 at 2.30 and 2 at 2.71 Å)", "F2": "1 Co at 1.84 Å and 3 Ag (1 at 2.31 and 2 at 2.63 Å)"}, "shortest_distances_of_other_pairs_Å": {"Ag–Co": 3.26, "Ag–Ag": 3.56}, "lowest_mixture_of_other_formulas": [{"formula": "Ag2Co2F7", "space_group": "I4_1/amd", "share_of_atoms": 0.55, "formation_energy_eV_per_atom": -1.881, "structure_is_by_analogy": true}, {"formula": "Ag3F4", "space_group": "I-42d", "share_of_atoms": 0.35, "formation_energy_eV_per_atom": -1.253, "structure_is_by_analogy": true}, {"formula": "AgF", "space_group": "P6_3/mmc", "share_of_atoms": 0.1, "formation_energy_eV_per_atom": -1.169, "structure_is_from": "our own calculations"}], "energy_above_that_mixture_meV_per_atom": 87}, "structure": {"cell": {"a": 5.41, "b": 6.255, "c": 8.271}, "sites": [["Ag", "2a", 0, 0, 0], ["Ag", "4j", 0.5, 0, 0.2797], ["Co", "2c", 0.5, 0.5, 0], ["F", "4i", 0, 0, 0.2776], ["F", "8n", 0.2572, 0.295, 0]], "relaxed_in": "r²SCAN+U (U = 2.3 eV on Co)", "before_relaxation": {"source": "a calculated one from the Open Quantum Materials Database", "space_group": "Fm-3m", "cell": {"a": 8.022}, "sites": [["Ag", "4a", 0, 0, 0], ["Ag", "8c", 0.25, 0.25, 0.25], ["Co", "4b", 0.5, 0.5, 0.5], ["F", "24e", 0.2722, 0, 0]]}}, "notes_on_the_results": {"notes": ["The crystal's relaxation began in space group Fm-3m with 10 atoms in the primitive cell, and didn't keep that symmetry.", "Through its 6 F, Ag1 shares edges with 4 Ag, and corners with 4 Ag (Ag–F–Ag 90°) and 6 Co. Through its 6 F, Ag2 shares faces with 1 Ag and 2 Co, edges with 2 Ag, and corners with 4 Ag (Ag–F–Ag 90 to 179°). Through its 6 F, Co shares faces with 4 Ag, and corners with 6 Ag.", "The crystal lies 92 meV per atom above another structure of this formula, one from Alexandria in space group P2_1/c. That structure has a formation energy of −1.594 eV per atom and 13.7 Å³ per atom, and is listed with 20 atoms in its primitive cell. On its own mesh of k-points, that structure's gap is 1.2 eV in r²SCAN+U (a full calculation may find another magnetic order, and a gap that differs by about 1 eV).", "The AgF in the mixture lies 20 meV per atom below a measured form, which is in space group Fm-3m (COD 9008598).", "This is the lowest state found from seven collinear starts. With the two compared states relaxed and with the full k-points, this state lies 83 meV per Co below parallel spins. Of the final runs with clear moments, the lowest is antiferromagnetic, with moments of up to 3.1 μB, and lies 65 meV per Co above the ground state.", "Occupations of the d shells' natural orbitals, out of 1 for each spin, with U = 2.3 eV on Co: Co, 1.00 × 3, 0.28 × 2 in both spins.", "A run that starts from free atoms' orbitals, with high parallel spins, ends instead in a metal with moments of 3.0 μB. That lies 137 meV per atom above the lowest state that a search of the orbitals finds, with both on a starting guess that a learned potential had relaxed and DFT hadn't.", "The band gap is indirect, from the zone-boundary point k = (0, 0.5, 0.5) to Γ. The least direct gap lies at Γ. Here k is in the reciprocal axes of the conventional cell."]}, "run_times": {"relaxation_and_ground_state": ["The learned potential PET-OMat, first guess at the structure, which DFT may not use (10 atoms): 9 s on 4 vCPUs (Intel Xeon).", "r²SCAN+U single point, 2 runs (10 atoms, 4×4×4 k-mesh, spin-polarised): 11 to 17 s each on 4 vCPUs.", "r²SCAN+U search for the lowest filling of the orbitals, 2 runs (10 atoms, 16 k-points, spin-polarised, light settings): 90 s to 1.9 min each on 4 vCPUs (AMD EPYC).", "r²SCAN+U single point, 29 runs: from 5 s (10 atoms, 72 k-points, light settings) to 34 s (20 atoms, 108 k-points, spin-polarised, light settings) on 4 vCPUs, summing to 7.7 min.", "r²SCAN+U single point, 2 runs (20 atoms, spin-polarised, light settings): 12 s (108 k-points) and 14 s (96 k-points) on 16 vCPUs (AMD EPYC).", "r²SCAN+U relaxation, 3 runs (10 atoms): from 11 s (7×7×7 k-mesh, 2 steps) to 28 s (5×5×5 k-mesh, 5 steps) on 4 vCPUs, summing to 53 s.", "r²SCAN+U relaxation, 11 runs: from 9 s (10 atoms, 288 k-points, 2 steps) to 52 s (20 atoms, 64 k-points, spin-polarised, 11 steps) on 16 vCPUs (AMD EPYC), summing to 3.8 min.", "r²SCAN+U single point with band energies, 2 runs (10 atoms, 288 k-points): 6 s (bands at 24 k-points) and 8 s (bands at 72 k-points) on 4 vCPUs (AMD EPYC).", "Together these used 2.0 vCPU-hours."]}}